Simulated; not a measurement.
{"formula": "K2Hg(CN)4", "space_group": "Fd-3m", "property": "the elastic constants, and the bulk, shear and Young's moduli, in a hybrid", "method": {"name": "small strains in a hybrid, starting from the crystal as relaxed in PBE0", "program": "dft", "run_in": "PBE0", "as_run": ["The DFT code strained the relaxed crystal in PBE0. Its stresses are corrected for a coarse k-mesh by runs of r²SCAN."], "in_general": "The crystal is strained slightly along each independent direction, in the hybrid that relaxed it and its own magnetic order. Each cell's atoms are relaxed on a coarse k-mesh, and r²SCAN's change of stress on a fine one corrects for that, except in a magnetic or correlated insulator, or where a strain nearly closes r²SCAN's gap. The moduli are Hill's means at 0 K. The DFT code relaxes the crystal and each strained cell's atoms, and gives the stresses. Our own scripts combine them and fit the constants."}, "notes": ["The DFT code strained the relaxed crystal in PBE0. Its stresses are corrected for a coarse k-mesh by runs of r²SCAN."], "structure": {"origin_choice": 2, "cell": {"a": 12.926}, "sites": [["K", "16c", 0, 0, 0], ["Hg", "8b", 0.375, 0.375, 0.375], ["C", "32e", 0.2771, 0.2771, 0.2771], ["N", "32e", 0.2254, 0.2254, 0.2254]], "relaxed_in": "PBE0", "starting_structure": "a calculated one from the Materials Project"}, "values": {"bulk_modulus_in_GPa": 16, "shear_modulus_in_GPa": 4, "Young's_modulus_in_GPa": 10}, "notes_on_the_results": {"notes": ["Elastic constants in GPa (atoms relaxed under strains of about 1%): C₁₁ = 21.9, C₁₂ = 12.7, C₄₄ = 3.1.", "A polycrystal, by Hill's mean: bulk modulus 15.7 GPa, shear modulus 3.7 GPa, Young's modulus 10.2 GPa, Poisson's ratio 0.39.", "Held at the hybrid's lattice and not its own, and with its atoms relaxed, r²SCAN gives a bulk modulus of 15.0 GPa and a shear modulus of 3.1 GPa."]}, "run_times": {"this_calculation": ["r²SCAN relaxation in a fixed cell for the elastic constants, 3 runs (22 atoms, 4×4×4 k-mesh): from 13 s to 37 s (both of those: 5 steps) on 16 vCPUs, summing to 66 s.", "PBE0 relaxation in a fixed cell for the elastic constants, 2 runs (22 atoms, 2×2×2 k-mesh, 4 steps): 16 to 23 s each on 16 vCPUs (AMD EPYC).", "r²SCAN single point for the elastic constants, 4 runs (22 atoms): from 9 s (2×2×2 k-mesh) to 17 s (4×4×4 k-mesh) on 4 vCPUs (AMD EPYC), summing to 52 s.", "Together these used 31 vCPU-minutes."]}}